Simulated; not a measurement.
{"formula": "C8H14O4", "space_group": "P2_1/c", "property": "refractive index and optical absorption", "method": {"name": "r²SCAN+rVV10 by independent particles, moved to HSE06's gap, without excitons, local fields, phonons or spin–orbit coupling", "program": "dft", "known_error": "In our tests on three crystals of molecules or rare-gas atoms the refractive index was 6 to 9% too high, partly because their relaxed cells are denser than the measured ones."}, "notes": ["Local fields, which are strong in a molecule or a molecular ion, would lower the index most along its bonds, and can halve the birefringence, though they hardly changed a carbonate's.", "The onsets rest on HSE06's gap, which is too narrow in such crystals, and leave out excitons, which lower a real edge and so take back much of that error, or reverse it. In our two tests, that gap lay 0.3 and 0.4 eV above the measured edge of absorption.", "The remaining notes are on the crystal's structure and ground state.", "In a crystal of molecules, the gap in r²SCAN+rVV10 was typically 35 to 45% narrower than by G₀W₀ in our tests."], "caution": "Some of these results are doubtful; see the notes after them.", "values": {"refractive_index_at_long_wavelengths": 1.54, "electronic_permittivity": 2.36, "refractive_index_at_589_nm": 1.55, "refractive_index_at_589_nm_by_polarisation": {"at 43° from c": 1.47, "at 44° from a": 1.57, "along b": 1.6}, "birefringence_at_long_wavelengths": 0.123, "birefringence_at_589_nm": 0.131, "abbe_number": 62, "onset_of_direct_absorption_at_1_per_μm_eV": 5.69, "onset_above_band_gap_eV": 0.72, "onset_of_direct_absorption_at_10_per_μm_eV": 6.36, "direct_absorption_at_589_nm_per_μm": 0, "efficiency_of_an_ideal_solar_cell_0.5_μm_thick_by_direct_absorption_percent": 0.0}, "structure": {"cell": {"a": 4.142, "b": 9.868, "c": 11.065, "beta": 90.96}, "sites": [["C", "4e", 0.1221, 0.0248, 0.0483], ["C", "4e", 0.1742, 0.2128, 0.2716], ["C", "4e", 0.3252, 0.2203, 0.1484], ["C", "4e", 0.3808, 0.1368, 0.6049], ["H", "4e", 0.0463, 0.7271, 0.7251], ["H", "4e", 0.1506, 0.0843, 0.5917], ["H", "4e", 0.1195, 0.1082, 0.2961], ["H", "4e", 0.3425, 0.2544, 0.3387], ["H", "4e", 0.5107, 0.1363, 0.5199], ["H", "4e", 0.5217, 0.0817, 0.6731], ["H", "4e", 0.5482, 0.1618, 0.1467], ["O", "4e", 0.1052, 0.1577, 0.0587], ["O", "4e", 0.3002, 0.55, 0.6046]], "relaxed_in": "r²SCAN+rVV10", "starting_structure": "a measured one from the Crystallography Open Database"}, "ground_state": {"method": "r²SCAN+rVV10", "program": "dft", "energy_above_hull_meV_per_atom": 148, "magnetic_order": "none"}, "notes_on_the_results": {"notes": ["Every transition is moved up by 1.37 eV, which makes the least direct gap 5.01 eV, as in HSE06. The band gap in HSE06 is 4.97 eV, and without phonons nothing is absorbed between the two.", "The transition across r²SCAN+rVV10's least direct gap, at Γ, is weak: its Kane energy 2|p|²/m is 0.02 eV, as a mean over polarisations. That is summed over the 2 transitions within about 0.03 eV of the lowest. The first transition at that point whose mean Kane energy is 1 eV or more lies 1.62 eV higher.", "Direct absorption that is under 1 per μm, but can still matter in a thick piece, begins at the least direct gap of 5.01 eV.", "Some polarisation reaches 1 per μm at 5.03 eV, but from 5.10 to 5.57 eV none does, and only at 6.48 eV do they all. The first polarisation lies along b and the last at 24° from c, 90° apart. In between, the strongest absorption falls back to 0.00 per μm, at 5.92 eV.", "Up to 12 eV, the mean ε₂, smoothed by 0.1 eV, has peaks of 1.3 at 6.6 eV, 0.55 at 8.1 eV, 0.93 at 8.9 eV and 1.5 at 10.2 eV.", "A weaker band lies below the main absorption, and the onset at 1 per μm may be either's.", "The remaining notes are on the crystal's structure and ground state.", "Its volume ends 5% smaller than in the measured structure from which it began. The calculation leaves out thermal and zero-point expansion."]}, "run_times": {"this_property": ["HSE06 single point with band energies (52 atoms, 12 k-points, bands at 4 k-points): 39 s on 16 vCPUs (Intel Xeon).", "r²SCAN+rVV10 single point with independent-particle optics (52 atoms, 40 k-points, 20-point k-mesh for the optics, 187 bands, k·p interpolation between the k-points): 40 s on 16 vCPUs (Intel Xeon).", "r²SCAN+rVV10 single point with independent-particle optics (52 atoms, 40 k-points, 1 k-point for the optics, 76 empty bands): 24 s on 16 vCPUs (Intel Xeon).", "Together these used 27 vCPU-minutes."]}}